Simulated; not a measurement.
{"formula": "PdAg4Au4", "space_group": "I4/mmm", "property": "band gap", "method": {"name": "HSE06, without phonons or spin–orbit coupling", "program": "dft", "known_error": "In our tests HSE06 closed several narrow gaps, of up to 0.3 eV, and an optical one of 0.75 eV. A zero can also be false where the real crystal has a lower symmetry."}, "structure": {"cell": {"a": 8.689, "c": 4.064}, "sites": [["Pd", "2a", 0, 0, 0], ["Ag", "8i", 0.3326, 0, 0], ["Au", "8h", 0.3345, 0.3345, 0]], "relaxed_in": "r²SCAN", "starting_structure": "a calculated one from the Alexandria database"}, "values": {"band_gap_eV": 0.0, "band_gap_with_spin_orbit_eV": null}, "ground_state": {"method": "r²SCAN", "program": "dft", "energy_above_hull_meV_per_atom": 5, "band_gap_eV": 0.0, "band_gap_with_spin_orbit_eV": 0.0, "magnetic_order": "none"}, "notes_on_the_results": {"notes": ["HSE06 with spin–orbit coupling wasn't run, since so plain a metal would have no gap with it either."]}, "run_times": {"this_property": ["HSE06 single point with band energies (9 atoms, 162 k-points, bands at 11 k-points): 43 s on 16 vCPUs (AMD EPYC)."]}}